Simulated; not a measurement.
{"formula": "Tl4InCl5", "space_group": "I4", "property": "Bader charges", "method": {"name": "r²SCAN+rVV10, with Bader's analysis of the density", "program": "our DFT code", "known_error": "In our tests on over 100 crystals, our DFT code's and VASP's mean charges of an element differed by 0.01 e in the median, and by about 0.3 e at most, in perchlorates, where our DFT code's match a calculation with all the electrons."}, "notes": ["A Bader charge is not an oxidation state: in a salt it's usually smaller, and in an alloy it also counts how the atoms share the space.", "Our own script averages the atoms' charges, and gives any maximum of the density on a bond between two like atoms of a non-metal or metalloid to those atoms.", "The values leave out spin–orbit coupling.", "The remaining notes are on the crystal's structure and ground state.", "Without spin–orbit coupling, the gap in r²SCAN+rVV10 of a halide of Tl or Pb is typically about 10% too narrow.", "With spin–orbit coupling a gap in r²SCAN+rVV10 is usually too narrow, so it needn't be nearer the real one than the gap without."], "caution": "The crystal's structure or ground state is in some doubt; see the notes after the results.", "values": {"mean_charges_e": {"Tl": 0.72, "In": 0.75, "Cl": -0.73}, "mean_basin_volumes_Å3": {"Tl": 31.2, "In": 29.7, "Cl": 30.8}}, "structure": {"cell": {"a": 9.791, "c": 6.437}, "sites": [["Tl", "8c", 0.0971, 0.2876, 0], ["In", "2a", 0, 0, 0.4087], ["Cl", "2a", 0, 0, 0.817], ["Cl", "8c", 0.0881, 0.3018, 0.5034]], "relaxed_in": "r²SCAN+rVV10", "starting_structure": "a calculated one from the Alexandria database"}, "ground_state": {"method": "r²SCAN+rVV10", "program": "our DFT code", "energy_above_hull_meV_per_atom": 43, "magnetic_order": "none"}, "notes_on_the_results": {"notes": ["The remaining notes are on the crystal's structure and ground state.", "The crystal's relaxation moved far from the starting structure."]}, "run_times": {"this_property": ["Our DFT code, r²SCAN+rVV10 single point with Bader charges (10 atoms, 160 k-points): 47 s on 4 vCPUs (Intel Xeon)."]}}